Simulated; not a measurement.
{"formula": "UC10O2N2H10Cl4", "space_group": "P-1", "property": "magnetic ground state among collinear orders", "method": {"name": "r²SCAN+rVV10", "program": "dft", "known_error": "On compounds of Ce, Yb and the actinides in our tests, it told rightly whether a magnet has a net moment or is an antiferromagnet in 29 of 41, and gave moments to 30 of 43 that have no magnetic order. Its competing phases and elements may have used any of our builds. Put on one zero, their energies agreed within 0.13 meV per atom in nine of ten, but about one magnetic run in fifty ended in another state."}, "notes": ["The values leave out spin–orbit coupling.", "In a crystal of molecules, the gap in r²SCAN+rVV10 was typically 35 to 45% narrower than by G₀W₀ in our tests.", "With spin–orbit coupling a gap in r²SCAN+rVV10 is usually too narrow, so it needn't be nearer the real one than the gap without."], "values": {"magnetic_order": "none", "kind_of_order_is_decided_in_this_method": true, "net_moment_μB_per_formula_unit": 0.0}, "structure": {"cell": {"a": 5.438, "b": 8.581, "c": 8.739, "alpha": 71.08, "beta": 70.86, "gamma": 86.39}, "sites": [["N", "2i", 0.3823, 0.2839, 0.2535], ["H", "2i", 0.1456, 0.4682, 0.172], ["H", "2i", 0.2148, 0.6299, 0.3436], ["H", "2i", 0.2945, 0.7555, 0.4755], ["H", "2i", 0.3543, 0.2227, 0.177], ["H", "2i", 0.3801, 0.896, 0.6596], ["U", "1a", 0, 0, 0], ["C", "2i", 0.265, 0.4261, 0.2539], ["C", "2i", 0.3063, 0.5131, 0.3515], ["C", "2i", 0.418, 0.6981, 0.5513], ["C", "2i", 0.4711, 0.4531, 0.4499], ["C", "2i", 0.4647, 0.7805, 0.6512], ["O", "2i", 0.3265, 0.9437, 0.9228], ["Cl", "2i", 0.0221, 0.926, 0.3171], ["Cl", "2i", 0.1528, 0.3086, 0.9464]], "relaxed_in": "r²SCAN+rVV10", "starting_structure": "a measured one from the Crystallography Open Database"}, "ground_state": {"method": "r²SCAN+rVV10", "program": "dft", "energy_above_hull_meV_per_atom": 181}, "notes_on_the_results": {"notes": ["No moments survive from a start with parallel spins."]}}